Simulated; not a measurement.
{"formula": "VNi15Si4", "space_group": "P4/mmm", "property": "electric field gradients and quadrupole couplings", "method": {"name": "r²SCAN", "program": "our DFT code", "known_error": "In our tests on 74 crystals, 83 quadrupole couplings of various elements lay typically 10% from the measured ones, and within 25% four times in five, though small ones can be far off."}, "notes": ["The gradients are for atoms at rest. Vzz is the tensor's principal value of largest size. A coupling is the size of eQVzz/h, for the isotope's tabulated quadrupole moment Q (Stone, IAEA, INDC(NDS)-0833, 2021). A site's number counts its element's sites in the structure's order."], "caution": "Some of these results are doubtful; see the notes after them.", "structure": {"cell": {"a": 3.477, "c": 17.355}, "sites": [["V", "1a", 0, 0, 0], ["Ni", "1c", 0.5, 0.5, 0], ["Ni", "2e", 0, 0.5, 0.5], ["Ni", "2h", 0.5, 0.5, 0.2008], ["Ni", "2h", 0.5, 0.5, 0.4001], ["Ni", "4i", 0, 0.5, 0.1009], ["Ni", "4i", 0, 0.5, 0.3006], ["Si", "2g", 0, 0, 0.2035], ["Si", "2g", 0, 0, 0.4013]], "relaxed_in": "r²SCAN", "starting_structure": "a guess, made by putting other elements into another crystal's structure, and relaxing or resizing it with learned potentials"}, "values": {"sites": {"V": {"Vzz_1e21_V_per_m2": 1.87, "asymmetry": 0.0, "Vzz_axis": "along c", "isotope": "51V", "quadrupole_coupling_size_MHz": 2.35, "highest_NQR_line_MHz": 0.504}, "Ni1": {"Vzz_1e21_V_per_m2": -4.05, "asymmetry": 0.0, "isotope": "61Ni", "quadrupole_coupling_size_MHz": 15.9, "highest_NQR_line_MHz": 7.94}, "Ni2": {"Vzz_1e21_V_per_m2": -5.27, "asymmetry": 0.05, "isotope": "61Ni", "quadrupole_coupling_size_MHz": 20.6, "highest_NQR_line_MHz": 10.3}, "Ni3": {"Vzz_1e21_V_per_m2": -4.82, "asymmetry": 0.0, "isotope": "61Ni", "quadrupole_coupling_size_MHz": 18.9, "highest_NQR_line_MHz": 9.43}, "Ni4": {"Vzz_1e21_V_per_m2": -5.4, "asymmetry": 0.0, "isotope": "61Ni", "quadrupole_coupling_size_MHz": 21.2, "highest_NQR_line_MHz": 10.6}, "Ni5": {"Vzz_1e21_V_per_m2": -4.47, "asymmetry": 0.18, "isotope": "61Ni", "quadrupole_coupling_size_MHz": 17.5, "highest_NQR_line_MHz": 8.81}, "Ni6": {"Vzz_1e21_V_per_m2": -5.24, "asymmetry": 0.01, "isotope": "61Ni", "quadrupole_coupling_size_MHz": 20.5, "highest_NQR_line_MHz": 10.3}, "Si1": {"Vzz_1e21_V_per_m2": 0.16, "asymmetry": 0.0}, "Si2": {"Vzz_1e21_V_per_m2": 0.03}}}, "ground_state": {"method": "r²SCAN", "program": "our DFT code", "energy_above_hull_meV_per_atom": 3, "magnetic_order": "none"}, "notes_on_the_results": {"notes": ["By Löwdin's projections, V's d orbitals hold 3.95 electrons, and dxy + dx²−y² − (dxz + dyz)/2 − dz² is +0.14, with z along the axis of Vzz. These counts move charge from anions to cations, so they compare only between sites with like neighbours, and to about 0.03 electron. A positive imbalance makes Vzz more positive, but uneven p orbitals, which aren't counted, often outweigh it.", "The gradient at Ni1, Ni2, Ni3, Ni4, Ni5 and Ni6 is less sure than the known error says. In our repeats of gradients over 0.3 × 10²¹ V/m² that passed our other checks, our DFT code's and VASP's sizes differed by over a quarter at 17 of 48 sites of Ni and 12 of 44 of Ir, against 4% of all others.", "At Ni1, Ni2, Ni3, Ni4, Ni5, Ni6, Si1 and Si2, a coarser mesh of k-points may change the gradient by up to a quarter, or by 0.04 × 10²¹ V/m² where it is small.", "At Si2 the asymmetry comes out as 0.00. Only Vzz is given as a value, and it shows only that the gradient is near zero, since in a metal so small a one may be mostly the k-mesh's noise."]}, "run_times": {"this_property": ["Our DFT code, r²SCAN single point with electric field gradients (20 atoms, 900 k-points): 27 s on 16 vCPUs (AMD EPYC).", "Our DFT code, r²SCAN single point with electric field gradients (20 atoms, 392 k-points): 63 s on 4 vCPUs (Intel Xeon).", "Our DFT code, r²SCAN single point (20 atoms, 1,024 k-points): 76 s on 16 vCPUs (Intel Xeon).", "Together these used 32 vCPU-minutes."]}}